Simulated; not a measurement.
{"series": "Core levels after adsorption of compounds of Al on bare monoclinic HfO₂(001)", "what_changes": "the ligands", "about": "These values are gathered from the members' own records, and the series may have further members that aren't given here. A pair of members is compared in the methods that have both. The methods disagree on it if two put it in opposite orders, each by more than any stated margin, and it's otherwise too close to tell if one is within that margin. Signs are counted likewise. A percentage is null where the mean size is within the margin. Agreement between methods doesn't show that they're right.", "quantities": [{"quantity": "Al 2p3/2 binding energy from the clean face's vacuum level, in eV", "methods_and_checks": ["Plane-wave PAW DFT in VASP 6.6.1, as the difference of total energies with and without a core hole, corrected on a surface for the hole's periodic images. Each functional takes the same structure, which r²SCAN+rVV10 in our DFT code relaxed, mostly from a learned potential's proposal. Each element's binding energies are tied to one measured line, so the functionals' agreement on their size shows little, and it's their changes between members that test them. The runs have a frozen core, and on our test molecules r²SCAN's 2p shifts of Al, Si, P and S were on average 6 to 7% larger than all-electron PySCF's, by up to 0.6 eV, and some metals' were off by as large a share or more. A small shift whose initial- and final-state parts nearly cancel can be off by a larger one. A member with unlike atoms of an element gives the sort that its note names. Unless the quantity names an element, that atom can be of another element from one member to the next, as the one that binds comes first. Outside metals each face has its own zero, its vacuum level, so a change of binding energy between faces includes that of their potentials, and spectra wouldn't show it as it stands. Members can differ in their site and coverage, and their own records have the known errors."], "members": [{"member": "AlCl3", "note": "2p3/2 of Al in AlCl3, bonded to 3 Cl, and to 2 O of the surface; its sort is unchecked against measurements", "r²SCAN": 79.82, "HSE06": 79.78, "PBEsol": 79.57}, {"member": "AlMe2Cl", "note": "2p3/2 of Al in AlMe2Cl, bonded to 2 C and Cl, and to O of the surface; its sort is unchecked against measurements", "r²SCAN": 78.61, "HSE06": 78.56, "PBEsol": 78.52}, {"member": "AlMe3", "note": "2p3/2 of Al in AlMe3, bonded to 3 C, and to O of the surface; its sort is unchecked against measurements", "r²SCAN": 78.22, "HSE06": 78.18, "PBEsol": 78.1}, {"member": "AlMe2(OiPr)", "note": "2p3/2 of Al in AlMe2(OiPr), bonded to O and 2 C, and to O of the surface; its sort is unchecked against measurements", "r²SCAN": 78.45, "HSE06": 78.39, "PBEsol": 78.35}, {"member": "AlEt3", "note": "2p3/2 of Al in AlEt3, bonded to 3 C, and to O of the surface; its sort is unchecked against measurements", "r²SCAN": 78.07, "HSE06": 78.01, "PBEsol": 77.96}], "agreement": {"margin": 0.1, "all methods": {"on_each_member's_sign": {"agree": 5, "disagree": 0}, "on_each_pair's_order": {"agree": 10, "disagree": 0}}, "HSE06 against r²SCAN": {"on_each_member's_sign": {"agree": 5, "disagree": 0}, "on_each_pair's_order": {"agree": 10, "disagree": 0}, "mean_difference": -0.05, "mean_absolute_difference_as_percent_of_the_mean_size": 0.1, "mean_absolute_difference_in_changes_between_members_as_percent_of_their_mean_size": 1.5}, "PBEsol against r²SCAN": {"on_each_member's_sign": {"agree": 5, "disagree": 0}, "on_each_pair's_order": {"agree": 10, "disagree": 0}, "mean_difference": -0.134, "mean_absolute_difference_as_percent_of_the_mean_size": 0.2, "mean_absolute_difference_in_changes_between_members_as_percent_of_their_mean_size": 8.7}}}, {"quantity": "shift of the named atom's line from the free molecule's, in eV", "methods_and_checks": ["Plane-wave PAW DFT in VASP 6.6.1, as the difference of total energies with and without a core hole, corrected on a surface for the hole's periodic images. Each functional takes the same structure, which r²SCAN+rVV10 in our DFT code relaxed, mostly from a learned potential's proposal. Each element's binding energies are tied to one measured line, so the functionals' agreement on their size shows little, and it's their changes between members that test them. The runs have a frozen core, and on our test molecules r²SCAN's 2p shifts of Al, Si, P and S were on average 6 to 7% larger than all-electron PySCF's, by up to 0.6 eV, and some metals' were off by as large a share or more. A small shift whose initial- and final-state parts nearly cancel can be off by a larger one. A member with unlike atoms of an element gives the sort that its note names. Unless the quantity names an element, that atom can be of another element from one member to the next, as the one that binds comes first. Outside metals each face has its own zero, its vacuum level, so a change of binding energy between faces includes that of their potentials, and spectra wouldn't show it as it stands. Members can differ in their site and coverage, and their own records have the known errors."], "members": [{"member": "AlCl3", "note": "2p3/2 of Al in AlCl3, bonded to 3 Cl, and to 2 O of the surface; counted from free AlCl3's Al bonded to 3 Cl; its sort is unchecked against measurements", "r²SCAN": -2.82, "HSE06": -2.86, "PBEsol": -2.84}, {"member": "AlMe2Cl", "note": "2p3/2 of Al in AlMe2Cl, bonded to 2 C and Cl, and to O of the surface; counted from free AlMe2Cl's Al bonded to 2 C and Cl; its sort is unchecked against measurements", "r²SCAN": -1.85, "HSE06": -1.87, "PBEsol": -1.85}, {"member": "AlMe3", "note": "2p3/2 of Al in AlMe3, bonded to 3 C, and to O of the surface; counted from free AlMe3's Al bonded to 3 C; its sort is unchecked against measurements", "r²SCAN": -1.12, "HSE06": -1.13, "PBEsol": -1.21}, {"member": "AlMe2(OiPr)", "note": "2p3/2 of Al in AlMe2(OiPr), bonded to O and 2 C, and to O of the surface; counted from free AlMe2(OiPr)'s Al bonded to O and 2 C; its sort is unchecked against measurements", "r²SCAN": -0.99, "HSE06": -1.04, "PBEsol": -1.02}, {"member": "AlEt3", "note": "2p3/2 of Al in AlEt3, bonded to 3 C, and to O of the surface; counted from free AlEt3's Al bonded to 3 C; its sort is unchecked against measurements", "r²SCAN": -0.84, "HSE06": -0.87, "PBEsol": -0.91}], "agreement": {"margin": 0.1, "all methods": {"on_each_member's_sign": {"agree": 5, "disagree": 0}, "on_each_pair's_order": {"agree": 9, "disagree": 0, "too_close_to_tell": 1}}, "HSE06 against r²SCAN": {"on_each_member's_sign": {"agree": 5, "disagree": 0}, "on_each_pair's_order": {"agree": 9, "disagree": 0, "too_close_to_tell": 1}, "mean_difference": -0.03, "mean_absolute_difference_as_percent_of_the_mean_size": 2.0, "mean_absolute_difference_in_changes_between_members_as_percent_of_their_mean_size": 2.1}, "PBEsol against r²SCAN": {"on_each_member's_sign": {"agree": 5, "disagree": 0}, "on_each_pair's_order": {"agree": 10, "disagree": 0}, "mean_difference": -0.042, "mean_absolute_difference_as_percent_of_the_mean_size": 2.8, "mean_absolute_difference_in_changes_between_members_as_percent_of_their_mean_size": 4.8}}}, {"quantity": "Cl 2p3/2 binding energy from the clean face's vacuum level, in eV", "methods_and_checks": ["Plane-wave PAW DFT in VASP 6.6.1, as the difference of total energies with and without a core hole, corrected on a surface for the hole's periodic images. Each functional takes the same structure, which r²SCAN+rVV10 in our DFT code relaxed, mostly from a learned potential's proposal. Each element's binding energies are tied to one measured line, so the functionals' agreement on their size shows little, and it's their changes between members that test them. The runs have a frozen core, and on our test molecules r²SCAN's 2p shifts of Al, Si, P and S were on average 6 to 7% larger than all-electron PySCF's, by up to 0.6 eV, and some metals' were off by as large a share or more. A small shift whose initial- and final-state parts nearly cancel can be off by a larger one. A member with unlike atoms of an element gives the sort that its note names. Unless the quantity names an element, that atom can be of another element from one member to the next, as the one that binds comes first. Outside metals each face has its own zero, its vacuum level, so a change of binding energy between faces includes that of their potentials, and spectra wouldn't show it as it stands. Members can differ in their site and coverage, and their own records have the known errors."], "members": [{"member": "AlCl3", "note": "2p3/2 of Cl in AlCl3, bonded to Al, and to 2 Hf of the surface; the mean of 1 at 204.47 and 1 at 204.76 in r²SCAN; its sort is unchecked against measurements", "r²SCAN": 204.61, "HSE06": 204.63, "PBEsol": 204.65}, {"member": "AlMe2Cl", "note": "2p3/2 of Cl in AlMe2Cl, bonded to Al, and to Hf of the surface; its sort is unchecked against measurements", "r²SCAN": 205.01, "HSE06": 205.01, "PBEsol": 204.98}], "agreement": {"margin": 0.1, "all methods": {"on_each_member's_sign": {"agree": 2, "disagree": 0}, "on_each_pair's_order": {"agree": 1, "disagree": 0}}, "HSE06 against r²SCAN": {"on_each_member's_sign": {"agree": 2, "disagree": 0}, "on_each_pair's_order": {"agree": 1, "disagree": 0}, "mean_difference": 0.01, "mean_absolute_difference_as_percent_of_the_mean_size": 0.0, "mean_absolute_difference_in_changes_between_members_as_percent_of_their_mean_size": 5.0}, "PBEsol against r²SCAN": {"on_each_member's_sign": {"agree": 2, "disagree": 0}, "on_each_pair's_order": {"agree": 1, "disagree": 0}, "mean_difference": 0.005, "mean_absolute_difference_as_percent_of_the_mean_size": 0.0, "mean_absolute_difference_in_changes_between_members_as_percent_of_their_mean_size": 17.5}}}, {"quantity": "shift from the substrate's own line, of a surface atom that the species has changed, in eV", "methods_and_checks": ["Plane-wave PAW DFT in VASP 6.6.1, as the difference of total energies with and without a core hole, corrected on a surface for the hole's periodic images. Each functional takes the same structure, which r²SCAN+rVV10 in our DFT code relaxed, mostly from a learned potential's proposal. Each element's binding energies are tied to one measured line, so the functionals' agreement on their size shows little, and it's their changes between members that test them. The runs have a frozen core, and on our test molecules r²SCAN's 2p shifts of Al, Si, P and S were on average 6 to 7% larger than all-electron PySCF's, by up to 0.6 eV, and some metals' were off by as large a share or more. A small shift whose initial- and final-state parts nearly cancel can be off by a larger one. A member with unlike atoms of an element gives the sort that its note names. Unless the quantity names an element, that atom can be of another element from one member to the next, as the one that binds comes first. Outside metals each face has its own zero, its vacuum level, so a change of binding energy between faces includes that of their potentials, and spectra wouldn't show it as it stands. Members can differ in their site and coverage, and their own records have the known errors."], "members": [{"member": "AlCl3", "note": "4f7/2 of surface Hf bonded to 5 O, and to Cl of the species; its sort is unchecked against measurements", "r²SCAN": 0.16, "HSE06": 0.18, "PBEsol": 0.15}, {"member": "AlMe2Cl", "note": "4f7/2 of surface Hf bonded to 4 O, and to Cl of the species; its sort is unchecked against measurements", "r²SCAN": 0.02, "HSE06": 0.04, "PBEsol": 0.03}, {"member": "AlMe3", "note": "4f7/2 of surface Hf bonded to 5 O, and to C of the species; its sort is unchecked against measurements", "r²SCAN": 0.11, "HSE06": 0.12, "PBEsol": 0.1}, {"member": "AlMe2(OiPr)", "note": "4f7/2 of surface Hf bonded to 4 O, and to O of the species; its sort is unchecked against measurements", "r²SCAN": 0.0, "HSE06": 0.03, "PBEsol": 0.03}, {"member": "AlEt3", "note": "4f7/2 of surface Hf bonded to 5 O and H, and to C of the species; its sort is unchecked against measurements", "r²SCAN": 0.07, "HSE06": 0.1, "PBEsol": 0.05}], "agreement": {"margin": 0.1, "all methods": {"on_each_member's_sign": {"agree": 1, "disagree": 0, "too_close_to_tell": 4}, "on_each_pair's_order": {"agree": 2, "disagree": 0, "too_close_to_tell": 8}}, "HSE06 against r²SCAN": {"on_each_member's_sign": {"agree": 2, "disagree": 0, "too_close_to_tell": 3}, "on_each_pair's_order": {"agree": 2, "disagree": 0, "too_close_to_tell": 8}, "mean_difference": 0.022, "mean_absolute_difference_as_percent_of_the_mean_size": null, "mean_absolute_difference_in_changes_between_members_as_percent_of_their_mean_size": null}, "PBEsol against r²SCAN": {"on_each_member's_sign": {"agree": 1, "disagree": 0, "too_close_to_tell": 4}, "on_each_pair's_order": {"agree": 2, "disagree": 0, "too_close_to_tell": 8}, "mean_difference": 0.0, "mean_absolute_difference_as_percent_of_the_mean_size": null, "mean_absolute_difference_in_changes_between_members_as_percent_of_their_mean_size": null}}}, {"quantity": "C 1s binding energy from the clean face's vacuum level, in eV", "methods_and_checks": ["Plane-wave PAW DFT in VASP 6.6.1, as the difference of total energies with and without a core hole, corrected on a surface for the hole's periodic images. Each functional takes the same structure, which r²SCAN+rVV10 in our DFT code relaxed, mostly from a learned potential's proposal. Each element's binding energies are tied to one measured line, so the functionals' agreement on their size shows little, and it's their changes between members that test them. The runs have a frozen core, and on our test molecules r²SCAN's 2p shifts of Al, Si, P and S were on average 6 to 7% larger than all-electron PySCF's, by up to 0.6 eV, and some metals' were off by as large a share or more. A small shift whose initial- and final-state parts nearly cancel can be off by a larger one. A member with unlike atoms of an element gives the sort that its note names. Unless the quantity names an element, that atom can be of another element from one member to the next, as the one that binds comes first. Outside metals each face has its own zero, its vacuum level, so a change of binding energy between faces includes that of their potentials, and spectra wouldn't show it as it stands. Members can differ in their site and coverage, and their own records have the known errors."], "members": [{"member": "AlMe2Cl", "note": "1s of C in AlMe2Cl, bonded to 3 H and Al; its sort is unchecked against measurements", "r²SCAN": 288.34, "HSE06": 288.38, "PBEsol": 288.46}, {"member": "AlMe3", "note": "1s of C in AlMe3, bonded to 3 H and Al, and to Hf of the surface; its sort is unchecked against measurements", "r²SCAN": 289.18, "HSE06": 289.24, "PBEsol": 289.24}, {"member": "AlMe2(OiPr)", "note": "1s of C in AlMe2(OiPr), bonded to 3 H and Al; its sort is unchecked against measurements", "r²SCAN": 288.49, "HSE06": 288.53, "PBEsol": 288.61}, {"member": "AlEt3", "note": "1s of C in AlEt3, bonded to 2 H, C and Al, and to Hf of the surface; its sort is unchecked against measurements", "r²SCAN": 289.34, "HSE06": 289.41, "PBEsol": 289.43}], "agreement": {"margin": 0.1, "all methods": {"on_each_member's_sign": {"agree": 4, "disagree": 0}, "on_each_pair's_order": {"agree": 6, "disagree": 0}}, "HSE06 against r²SCAN": {"on_each_member's_sign": {"agree": 4, "disagree": 0}, "on_each_pair's_order": {"agree": 6, "disagree": 0}, "mean_difference": 0.0525, "mean_absolute_difference_as_percent_of_the_mean_size": 0.0, "mean_absolute_difference_in_changes_between_members_as_percent_of_their_mean_size": 3.0}, "PBEsol against r²SCAN": {"on_each_member's_sign": {"agree": 4, "disagree": 0}, "on_each_pair's_order": {"agree": 6, "disagree": 0}, "mean_difference": 0.0975, "mean_absolute_difference_as_percent_of_the_mean_size": 0.0, "mean_absolute_difference_in_changes_between_members_as_percent_of_their_mean_size": 5.7}}}]}